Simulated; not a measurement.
{"formula": "PbCeBr6", "space_group": "R-3", "property": "electric field gradients and quadrupole couplings", "method": {"name": "r²SCAN+rVV10", "program": "dft", "known_error": "In our tests on 74 crystals, 83 quadrupole couplings of various elements lay typically 10% from the measured ones, and within 25% four times in five, though small ones can be far off."}, "notes": ["The gradients are for atoms at rest. Vzz is the tensor's principal value of largest size. A coupling is the size of eQVzz/h, for the isotope's tabulated quadrupole moment Q (Stone, IAEA, INDC(NDS)-0833, 2021).", "Spin–orbit coupling is left out, which can move the gradients at and beside Pb and Ce. In our tests it moved some heavy elements' by next to nothing, and Bi's in Bi₂Se₃ by over half.", "We haven't compared a gradient at Pb with measurement, so the known error doesn't cover it.", "The remaining notes are on the crystal's structure and ground state.", "r²SCAN leaves the 4f electron of trivalent Ce at the Fermi level, which can make an insulator a metal. A partly filled 4f shell has several states in r²SCAN, and a calculation can end in one that is up to 0.1 eV per atom above the lowest.", "With spin–orbit coupling a gap in r²SCAN+rVV10 is usually too narrow, so it needn't be nearer the real one than the gap without."], "caution": "The crystal's structure or ground state is in some doubt; see the notes after the results.", "structure": {"cell": {"a": 6.993, "c": 19.54}, "sites": [["Pb", "3a", 0, 0, 0], ["Ce", "3b", 0, 0, 0.5], ["Br", "18f", 0.0277, 0.3407, 0.4189]], "relaxed_in": "r²SCAN+rVV10", "starting_structure": "a calculated one from the Alexandria database"}, "values": {"sites": {"Pb": {"Vzz_1e21_V_per_m2": 0.82, "asymmetry": 0.0}, "Ce": {"Vzz_1e21_V_per_m2": -0.189, "asymmetry": 0.0}, "Br": {"Vzz_1e21_V_per_m2": 14.3, "asymmetry": 0.51, "Vzz_axis": "at 33° to its shortest bond (to Ce)", "isotope": "79Br", "quadrupole_coupling_size_MHz": 106, "highest_NQR_line_MHz": 55.5}}}, "ground_state": {"method": "r²SCAN+rVV10", "program": "dft", "energy_above_hull_meV_per_atom": 27, "magnetic_order": "none"}, "notes_on_the_results": {"notes": ["By Löwdin's projections, Br's p orbital along the axis of Vzz holds 1.66 electrons, and the two across it 1.82 each on average. These counts move charge from anions to cations, so they compare only between sites with like neighbours, and to about 0.03 electron. In our tests an imbalance of under 0.2 electron followed the gradient poorly.", "The remaining notes are on the crystal's structure and ground state.", "Spin–orbit coupling narrows the gap in r²SCAN+rVV10 little, if at all. In our tests on such compounds of Pb, Bi or Po, that gap was typically 20 to 30% narrower than HSE06's, which may itself be too wide.", "Its Ce comes out tetravalent, with no moment, which is doubtful in a compound without N, O, F or Cl: in our tests Ce was trivalent in all 30 such compounds that had a gap and a measured structure, though most of their formulas ask for that. So the real crystal, if it exists, may have moments on Ce, and then a narrower gap or none, whatever the method's usual error."]}, "run_times": {"this_property": ["r²SCAN+rVV10 single point with electric field gradients (8 atoms, 162 k-points): 71 s on 4 vCPUs (Intel Xeon).", "r²SCAN+rVV10 single point (8 atoms, 162 k-points): 74 s on 4 vCPUs (Intel Xeon).", "Together these used 9.7 vCPU-minutes."]}}